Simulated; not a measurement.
{"series": "On amorphous HfOF₂, SiL₄ hands one L to one Hf atom, and leaves with one of the surface's halogen atoms", "what_changes": "the ligand L", "about": "These values are gathered from the members' own records, and the series may have further members that aren't given here. A pair of members is compared in the methods that have both. The methods disagree on it if two put it in opposite orders, each by more than any stated margin, and it's otherwise too close to tell if one is within that margin. Signs are counted likewise. A percentage is null where the mean size is within the margin. Agreement between methods doesn't show that they're right.", "quantities": [{"quantity": "the barrier from the lowest earlier minimum on the surface to the saddle, in eV", "methods_and_checks": ["A model of a step in thermal atomic layer etching. Materials and reagents are varied systematically, so this pair needn't be a known or workable etch. A star marks what is bound to the surface. Each gas is the one written molecule, though some would condense or form dimers, as those of Al and Ga do strongly. Plane-wave PAW DFT on slabs in the DFT code, with no zero-point terms. A learned potential proposed the structures, r²SCAN+rVV10 converged them, and any other method is a single point on those. This sort missed our check against the temperatures at which chlorosilanes begin to exchange Cl for F on fluoride powders, which tests only an order. Over 14 cases, the path's highest point over the free reagent in r²SCAN+rVV10 put 16 of 22 like pairs (73%) in the measured order, where the mark was 75% and chance gives 50%. No other reagent or sort of surface was tested. Si(CH₃)₄, which doesn't react, lay above SiCl₄ on 5 of the 5 fluorides that have both values, where the mark was 5 of 6. No single step's measured barrier was found. RPBE has no dispersion term, so can put a state that dispersion binds, as it does a large adsorbed molecule, far too high. The methods' agreement is therefore also counted without it. A search with twice the effort and another seed led DFT to a highest saddle or a product over 0.1 eV lower in 8 of 28 repeated cases (by up to 1.19 eV), and to another sort of outcome in 3. On bare oxides alone, it found a lower one in 4 of 7. "], "members": [{"member": "CH₃", "note": "F* + Si(CH₃)₄ → CH₃* + SiF(CH₃)₃. Si goes to a terminal F of the same Hf atom. No path was converged up to one of its minima, so a higher saddle may lie there. Its starting surface lies 0.2 eV above its lowest form. Its own record lists a doubt. It counts from the gas bound at another site.", "r²SCAN+rVV10": 2.04, "HSE06-D3(BJ)": 2.12, "rev-vdW-DF2": 1.96, "RPBE": 2.01, "ωB97M-V": 2.03}, {"member": "Cl", "note": "F* + SiCl₄ → Cl* + SiFCl₃. Si goes to a bridging F of the same Hf atom. The path starts after a move of one of the surface's F, whose barrier is unknown. Its starting surface lies 0.2 eV above its lowest form. Its own record lists a doubt.", "r²SCAN+rVV10": 1.09, "HSE06-D3(BJ)": 0.98, "rev-vdW-DF2": 0.93, "RPBE": 0.75, "ωB97M-V": 1.07}], "agreement": {"margin": 0.03, "all methods but RPBE": {"on_each_member's_sign": {"agree": 2, "disagree": 0}, "on_each_pair's_order": {"agree": 1, "disagree": 0}}, "all methods": {"on_each_member's_sign": {"agree": 2, "disagree": 0}, "on_each_pair's_order": {"agree": 1, "disagree": 0}}, "HSE06-D3(BJ) against r²SCAN+rVV10": {"on_each_member's_sign": {"agree": 2, "disagree": 0}, "on_each_pair's_order": {"agree": 1, "disagree": 0}, "mean_difference": -0.015, "mean_absolute_difference_as_percent_of_the_mean_size": 6.1, "mean_absolute_difference_in_changes_between_members_as_percent_of_their_mean_size": 20.0}, "rev-vdW-DF2 against r²SCAN+rVV10": {"on_each_member's_sign": {"agree": 2, "disagree": 0}, "on_each_pair's_order": {"agree": 1, "disagree": 0}, "mean_difference": -0.12, "mean_absolute_difference_as_percent_of_the_mean_size": 7.7, "mean_absolute_difference_in_changes_between_members_as_percent_of_their_mean_size": 8.4}, "ωB97M-V against r²SCAN+rVV10": {"on_each_member's_sign": {"agree": 2, "disagree": 0}, "on_each_pair's_order": {"agree": 1, "disagree": 0}, "mean_difference": -0.015, "mean_absolute_difference_as_percent_of_the_mean_size": 1.0, "mean_absolute_difference_in_changes_between_members_as_percent_of_their_mean_size": 1.1}, "RPBE against r²SCAN+rVV10": {"on_each_member's_sign": {"agree": 2, "disagree": 0}, "on_each_pair's_order": {"agree": 1, "disagree": 0}, "mean_difference": -0.185, "mean_absolute_difference_as_percent_of_the_mean_size": 11.8, "mean_absolute_difference_in_changes_between_members_as_percent_of_their_mean_size": 32.6}}}, {"quantity": "the largest rise on the whole way from the reactants to the products, any desorption included, in eV", "methods_and_checks": ["A model of a step in thermal atomic layer etching. Materials and reagents are varied systematically, so this pair needn't be a known or workable etch. A star marks what is bound to the surface. Each gas is the one written molecule, though some would condense or form dimers, as those of Al and Ga do strongly. Plane-wave PAW DFT on slabs in the DFT code, with no zero-point terms. A learned potential proposed the structures, r²SCAN+rVV10 converged them, and any other method is a single point on those. This sort missed our check against the temperatures at which chlorosilanes begin to exchange Cl for F on fluoride powders, which tests only an order. Over 14 cases, the path's highest point over the free reagent in r²SCAN+rVV10 put 16 of 22 like pairs (73%) in the measured order, where the mark was 75% and chance gives 50%. No other reagent or sort of surface was tested. Si(CH₃)₄, which doesn't react, lay above SiCl₄ on 5 of the 5 fluorides that have both values, where the mark was 5 of 6. No single step's measured barrier was found. RPBE has no dispersion term, so can put a state that dispersion binds, as it does a large adsorbed molecule, far too high. The methods' agreement is therefore also counted without it. A search with twice the effort and another seed led DFT to a highest saddle or a product over 0.1 eV lower in 8 of 28 repeated cases (by up to 1.19 eV), and to another sort of outcome in 3. On bare oxides alone, it found a lower one in 4 of 7. "], "members": [{"member": "CH₃", "note": "F* + Si(CH₃)₄ → CH₃* + SiF(CH₃)₃. Si goes to a terminal F of the same Hf atom. No path was converged up to one of its minima, so a higher saddle may lie there. Its starting surface lies 0.2 eV above its lowest form. Its own record lists a doubt. It counts from the gas bound at another site.", "r²SCAN+rVV10": 2.04, "HSE06-D3(BJ)": 2.12, "rev-vdW-DF2": 1.96, "RPBE": 2.31, "ωB97M-V": 2.03}, {"member": "Cl", "note": "F* + SiCl₄ → Cl* + SiFCl₃. Si goes to a bridging F of the same Hf atom. The path starts after a move of one of the surface's F, whose barrier is unknown. Its starting surface lies 0.2 eV above its lowest form. Its own record lists a doubt.", "r²SCAN+rVV10": 1.09, "HSE06-D3(BJ)": 0.98, "rev-vdW-DF2": 0.93, "RPBE": 1.45, "ωB97M-V": 1.07}], "agreement": {"margin": 0.03, "all methods but RPBE": {"on_each_member's_sign": {"agree": 2, "disagree": 0}, "on_each_pair's_order": {"agree": 1, "disagree": 0}}, "all methods": {"on_each_member's_sign": {"agree": 2, "disagree": 0}, "on_each_pair's_order": {"agree": 1, "disagree": 0}}, "HSE06-D3(BJ) against r²SCAN+rVV10": {"on_each_member's_sign": {"agree": 2, "disagree": 0}, "on_each_pair's_order": {"agree": 1, "disagree": 0}, "mean_difference": -0.015, "mean_absolute_difference_as_percent_of_the_mean_size": 6.1, "mean_absolute_difference_in_changes_between_members_as_percent_of_their_mean_size": 20.0}, "rev-vdW-DF2 against r²SCAN+rVV10": {"on_each_member's_sign": {"agree": 2, "disagree": 0}, "on_each_pair's_order": {"agree": 1, "disagree": 0}, "mean_difference": -0.12, "mean_absolute_difference_as_percent_of_the_mean_size": 7.7, "mean_absolute_difference_in_changes_between_members_as_percent_of_their_mean_size": 8.4}, "ωB97M-V against r²SCAN+rVV10": {"on_each_member's_sign": {"agree": 2, "disagree": 0}, "on_each_pair's_order": {"agree": 1, "disagree": 0}, "mean_difference": -0.015, "mean_absolute_difference_as_percent_of_the_mean_size": 1.0, "mean_absolute_difference_in_changes_between_members_as_percent_of_their_mean_size": 1.1}, "RPBE against r²SCAN+rVV10": {"on_each_member's_sign": {"agree": 2, "disagree": 0}, "on_each_pair's_order": {"agree": 1, "disagree": 0}, "mean_difference": 0.315, "mean_absolute_difference_as_percent_of_the_mean_size": 20.1, "mean_absolute_difference_in_changes_between_members_as_percent_of_their_mean_size": 9.5}}}, {"quantity": "the saddle's energy from the gas, in eV", "methods_and_checks": ["A model of a step in thermal atomic layer etching. Materials and reagents are varied systematically, so this pair needn't be a known or workable etch. A star marks what is bound to the surface. Each gas is the one written molecule, though some would condense or form dimers, as those of Al and Ga do strongly. Plane-wave PAW DFT on slabs in the DFT code, with no zero-point terms. A learned potential proposed the structures, r²SCAN+rVV10 converged them, and any other method is a single point on those. This sort missed our check against the temperatures at which chlorosilanes begin to exchange Cl for F on fluoride powders, which tests only an order. Over 14 cases, the path's highest point over the free reagent in r²SCAN+rVV10 put 16 of 22 like pairs (73%) in the measured order, where the mark was 75% and chance gives 50%. No other reagent or sort of surface was tested. Si(CH₃)₄, which doesn't react, lay above SiCl₄ on 5 of the 5 fluorides that have both values, where the mark was 5 of 6. No single step's measured barrier was found. RPBE has no dispersion term, so can put a state that dispersion binds, as it does a large adsorbed molecule, far too high. The methods' agreement is therefore also counted without it. A search with twice the effort and another seed led DFT to a highest saddle or a product over 0.1 eV lower in 8 of 28 repeated cases (by up to 1.19 eV), and to another sort of outcome in 3. On bare oxides alone, it found a lower one in 4 of 7. "], "members": [{"member": "CH₃", "note": "F* + Si(CH₃)₄ → CH₃* + SiF(CH₃)₃. Si goes to a terminal F of the same Hf atom. No path was converged up to one of its minima, so a higher saddle may lie there. Its starting surface lies 0.2 eV above its lowest form. Its own record lists a doubt.", "r²SCAN+rVV10": 1.21, "HSE06-D3(BJ)": 1.26, "rev-vdW-DF2": 1.34, "RPBE": 2.31, "ωB97M-V": 1.17}, {"member": "Cl", "note": "F* + SiCl₄ → Cl* + SiFCl₃. Si goes to a bridging F of the same Hf atom. The path starts after a move of one of the surface's F, whose barrier is unknown. Its starting surface lies 0.2 eV above its lowest form. Its own record lists a doubt.", "r²SCAN+rVV10": 0.38, "HSE06-D3(BJ)": 0.3, "rev-vdW-DF2": 0.51, "RPBE": 1.45, "ωB97M-V": 0.36}], "agreement": {"margin": 0.03, "all methods but RPBE": {"on_each_member's_sign": {"agree": 2, "disagree": 0}, "on_each_pair's_order": {"agree": 1, "disagree": 0}}, "all methods": {"on_each_member's_sign": {"agree": 2, "disagree": 0}, "on_each_pair's_order": {"agree": 1, "disagree": 0}}, "HSE06-D3(BJ) against r²SCAN+rVV10": {"on_each_member's_sign": {"agree": 2, "disagree": 0}, "on_each_pair's_order": {"agree": 1, "disagree": 0}, "mean_difference": -0.015, "mean_absolute_difference_as_percent_of_the_mean_size": 8.2, "mean_absolute_difference_in_changes_between_members_as_percent_of_their_mean_size": 15.7}, "rev-vdW-DF2 against r²SCAN+rVV10": {"on_each_member's_sign": {"agree": 2, "disagree": 0}, "on_each_pair's_order": {"agree": 1, "disagree": 0}, "mean_difference": 0.13, "mean_absolute_difference_as_percent_of_the_mean_size": 16.4, "mean_absolute_difference_in_changes_between_members_as_percent_of_their_mean_size": 0.0}, "ωB97M-V against r²SCAN+rVV10": {"on_each_member's_sign": {"agree": 2, "disagree": 0}, "on_each_pair's_order": {"agree": 1, "disagree": 0}, "mean_difference": -0.03, "mean_absolute_difference_as_percent_of_the_mean_size": 3.8, "mean_absolute_difference_in_changes_between_members_as_percent_of_their_mean_size": 2.4}, "RPBE against r²SCAN+rVV10": {"on_each_member's_sign": {"agree": 2, "disagree": 0}, "on_each_pair's_order": {"agree": 1, "disagree": 0}, "mean_difference": 1.08, "mean_absolute_difference_as_percent_of_the_mean_size": 136.5, "mean_absolute_difference_in_changes_between_members_as_percent_of_their_mean_size": 3.6}}}, {"quantity": "the adsorption energy, in eV", "methods_and_checks": ["A model of a step in thermal atomic layer etching. Materials and reagents are varied systematically, so this pair needn't be a known or workable etch. A star marks what is bound to the surface. Each gas is the one written molecule, though some would condense or form dimers, as those of Al and Ga do strongly. Plane-wave PAW DFT on slabs in the DFT code, with no zero-point terms. A learned potential proposed the structures, r²SCAN+rVV10 converged them, and any other method is a single point on those. This sort missed our check against the temperatures at which chlorosilanes begin to exchange Cl for F on fluoride powders, which tests only an order. Over 14 cases, the path's highest point over the free reagent in r²SCAN+rVV10 put 16 of 22 like pairs (73%) in the measured order, where the mark was 75% and chance gives 50%. No other reagent or sort of surface was tested. Si(CH₃)₄, which doesn't react, lay above SiCl₄ on 5 of the 5 fluorides that have both values, where the mark was 5 of 6. No single step's measured barrier was found. RPBE has no dispersion term, so can put a state that dispersion binds, as it does a large adsorbed molecule, far too high. The methods' agreement is therefore also counted without it. A search with twice the effort and another seed led DFT to a highest saddle or a product over 0.1 eV lower in 8 of 28 repeated cases (by up to 1.19 eV), and to another sort of outcome in 3. On bare oxides alone, it found a lower one in 4 of 7. "], "members": [{"member": "CH₃", "note": "F* + Si(CH₃)₄ → CH₃* + SiF(CH₃)₃. Its starting surface lies 0.2 eV above its lowest form. Its own record lists a doubt.", "r²SCAN+rVV10": -0.83, "HSE06-D3(BJ)": -0.86, "rev-vdW-DF2": -0.62, "RPBE": 0.3, "ωB97M-V": -0.85}, {"member": "Cl", "note": "F* + SiCl₄ → Cl* + SiFCl₃. Its starting surface lies 0.2 eV above its lowest form. Its own record lists a doubt.", "r²SCAN+rVV10": -0.71, "HSE06-D3(BJ)": -0.68, "rev-vdW-DF2": -0.43, "RPBE": 0.7, "ωB97M-V": -0.71}], "agreement": {"margin": 0.03, "all methods but RPBE": {"on_each_member's_sign": {"agree": 2, "disagree": 0}, "on_each_pair's_order": {"agree": 1, "disagree": 0}}, "all methods": {"on_each_member's_sign": {"agree": 0, "disagree": 2}, "on_each_pair's_order": {"agree": 1, "disagree": 0}}, "HSE06-D3(BJ) against r²SCAN+rVV10": {"on_each_member's_sign": {"agree": 2, "disagree": 0}, "on_each_pair's_order": {"agree": 1, "disagree": 0}, "mean_difference": 0.0, "mean_absolute_difference_as_percent_of_the_mean_size": 3.9, "mean_absolute_difference_in_changes_between_members_as_percent_of_their_mean_size": 50.0}, "rev-vdW-DF2 against r²SCAN+rVV10": {"on_each_member's_sign": {"agree": 2, "disagree": 0}, "on_each_pair's_order": {"agree": 1, "disagree": 0}, "mean_difference": 0.245, "mean_absolute_difference_as_percent_of_the_mean_size": 31.8, "mean_absolute_difference_in_changes_between_members_as_percent_of_their_mean_size": 58.3}, "ωB97M-V against r²SCAN+rVV10": {"on_each_member's_sign": {"agree": 2, "disagree": 0}, "on_each_pair's_order": {"agree": 1, "disagree": 0}, "mean_difference": -0.01, "mean_absolute_difference_as_percent_of_the_mean_size": 1.3, "mean_absolute_difference_in_changes_between_members_as_percent_of_their_mean_size": 16.7}, "RPBE against r²SCAN+rVV10": {"on_each_member's_sign": {"agree": 0, "disagree": 2}, "on_each_pair's_order": {"agree": 1, "disagree": 0}, "mean_difference": 1.27, "mean_absolute_difference_as_percent_of_the_mean_size": 164.9, "mean_absolute_difference_in_changes_between_members_as_percent_of_their_mean_size": 233.3}}}, {"quantity": "the reaction energy, in eV", "methods_and_checks": ["A model of a step in thermal atomic layer etching. Materials and reagents are varied systematically, so this pair needn't be a known or workable etch. A star marks what is bound to the surface. Each gas is the one written molecule, though some would condense or form dimers, as those of Al and Ga do strongly. Plane-wave PAW DFT on slabs in the DFT code, with no zero-point terms. A learned potential proposed the structures, r²SCAN+rVV10 converged them, and any other method is a single point on those. This sort missed our check against the temperatures at which chlorosilanes begin to exchange Cl for F on fluoride powders, which tests only an order. Over 14 cases, the path's highest point over the free reagent in r²SCAN+rVV10 put 16 of 22 like pairs (73%) in the measured order, where the mark was 75% and chance gives 50%. No other reagent or sort of surface was tested. Si(CH₃)₄, which doesn't react, lay above SiCl₄ on 5 of the 5 fluorides that have both values, where the mark was 5 of 6. No single step's measured barrier was found. RPBE has no dispersion term, so can put a state that dispersion binds, as it does a large adsorbed molecule, far too high. The methods' agreement is therefore also counted without it. A search with twice the effort and another seed led DFT to a highest saddle or a product over 0.1 eV lower in 8 of 28 repeated cases (by up to 1.19 eV), and to another sort of outcome in 3. On bare oxides alone, it found a lower one in 4 of 7. "], "members": [{"member": "CH₃", "note": "F* + Si(CH₃)₄ → CH₃* + SiF(CH₃)₃. The surfaces before and after are each in the lowest form that was found with the ligand on that atom, and not the path's own. Any moves count from a rebuilt surface, 0.24 eV below the prepared one in r²SCAN+rVV10, in which the Hf atom has moved 2.1 Å and has 6 F and 1 O as neighbours. r²SCAN+rVV10 chose those forms, and in RPBE the path's own starting surface is lower, and in RPBE the path's own product is lower. Its own record lists a doubt.", "r²SCAN+rVV10": 0.73, "rev-vdW-DF2": 0.78, "RPBE": 0.83, "HSE06-D3(BJ)": 0.74, "ωB97M-V": 0.71}, {"member": "Cl", "note": "F* + SiCl₄ → Cl* + SiFCl₃. The surfaces before and after are each in the lowest form that was found with the ligand on that atom, and not the path's own. Any moves count from a rebuilt surface, 0.24 eV below the prepared one in r²SCAN+rVV10, in which the Hf atom has moved 2.1 Å and has 6 F and 1 O as neighbours. r²SCAN+rVV10 chose those forms, and in RPBE the path's own starting surface is lower, and in RPBE the path's own product is lower. Its own record lists a doubt.", "r²SCAN+rVV10": -0.3, "rev-vdW-DF2": -0.22, "RPBE": -0.16, "HSE06-D3(BJ)": -0.29, "ωB97M-V": -0.29}], "agreement": {"margin": 0.03, "all methods but RPBE": {"on_each_member's_sign": {"agree": 2, "disagree": 0}, "on_each_pair's_order": {"agree": 1, "disagree": 0}}, "all methods": {"on_each_member's_sign": {"agree": 2, "disagree": 0}, "on_each_pair's_order": {"agree": 1, "disagree": 0}}, "rev-vdW-DF2 against r²SCAN+rVV10": {"on_each_member's_sign": {"agree": 2, "disagree": 0}, "on_each_pair's_order": {"agree": 1, "disagree": 0}, "mean_difference": 0.065, "mean_absolute_difference_as_percent_of_the_mean_size": 12.6, "mean_absolute_difference_in_changes_between_members_as_percent_of_their_mean_size": 2.9}, "HSE06-D3(BJ) against r²SCAN+rVV10": {"on_each_member's_sign": {"agree": 2, "disagree": 0}, "on_each_pair's_order": {"agree": 1, "disagree": 0}, "mean_difference": 0.01, "mean_absolute_difference_as_percent_of_the_mean_size": 1.9, "mean_absolute_difference_in_changes_between_members_as_percent_of_their_mean_size": 0.0}, "ωB97M-V against r²SCAN+rVV10": {"on_each_member's_sign": {"agree": 2, "disagree": 0}, "on_each_pair's_order": {"agree": 1, "disagree": 0}, "mean_difference": -0.005, "mean_absolute_difference_as_percent_of_the_mean_size": 2.9, "mean_absolute_difference_in_changes_between_members_as_percent_of_their_mean_size": 2.9}, "RPBE against r²SCAN+rVV10": {"on_each_member's_sign": {"agree": 2, "disagree": 0}, "on_each_pair's_order": {"agree": 1, "disagree": 0}, "mean_difference": 0.12, "mean_absolute_difference_as_percent_of_the_mean_size": 23.3, "mean_absolute_difference_in_changes_between_members_as_percent_of_their_mean_size": 3.9}}}]}